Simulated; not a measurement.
{"formula": "HgC4N2H4Cl2", "space_group": "C2/m", "property": "Seebeck coefficient against doping and temperature", "of": {"carriers": "holes"}, "method": {"name": "Boltzmann equation at a constant relaxation time, on r²SCAN's bands with spin–orbit coupling and without rVV10", "program": "The DFT code and BoltzTraP2 26.3.1", "known_error": "In our only tests with gaps over 1 eV in r²SCAN, on three oxides and TiCoSb, whose gaps reach 2.2 eV, it fell short of all 14 measured coefficients, typically by a third."}, "notes": ["BoltzTraP2 interpolated the bands from 241 k-points that symmetry leaves distinct, and misses further points near the edges by about 1 meV.", "Each mass is that of one parabolic band with as many holes and the same conductivity or Seebeck coefficient.", "The values without an axis are for grains of all orientations side by side. In so low a symmetry the axes are the conductivity's principal ones, which are found anew at each doping and temperature.", "While one sign of carrier conducts, the coefficient depends on how the relaxation time changes with energy, and not on its length. The second set of values has scattering in proportion to the density of states, which in doped crystals missed measurements by more, nearly always falling short, and sometimes had the wrong sign.", "Doping only moves the Fermi level in the static crystal's bands, which is crude at 10²¹ per cm³. Phonon drag and polarons are left out, and whether the crystal can be so doped or so heated isn't calculated.", "The remaining notes are on the crystal's structure and ground state.", "The gap in r²SCAN+rVV10 is typically 20 to 30% too narrow, by our tests."], "caution": "Some of these results are doubtful; see the notes after them.", "structure": {"cell": {"a": 11.702, "b": 7.568, "c": 3.786, "beta": 94.99}, "sites": [["Hg", "2a", 0, 0, 0], ["C", "8j", 0.0904, 0.4083, 0.9047], ["N", "4g", 0, 0.3185, 0], ["H", "8j", 0.1629, 0.3335, 0.8249], ["Cl", "4i", 0.1631, 0, 0.5436]], "relaxed_in": "r²SCAN+rVV10", "starting_structure": "a measured one from the Crystallography Open Database"}, "values": {"net_doping_per_cm3": [1e+18, 1e+19, 1e+20, 1e+21], "seebeck_coefficient_microvolt_per_K": {"300 K": [620, 424, 239, 100], "600 K": [741, 543, 348, 171], "900 K": [796, 598, 401, 211]}, "seebeck_coefficient_with_scattering_by_density_of_states_microvolt_per_K": {"300 K": [525, 328, 148, 50], "600 K": [648, 451, 258, 105], "900 K": [720, 522, 327, 152]}, "seebeck_coefficient_by_axis_microvolt_per_K": {"best conducting": {"300 K": [628, 431, 245, 93], "600 K": [732, 534, 338, 155], "900 K": [782, 584, 387, 196]}, "second": {"300 K": [601, 405, 228, 122], "600 K": [765, 567, 373, 201], "900 K": [819, 621, 423, 230]}, "third": {"300 K": [613, 415, 222, 98], "600 K": [749, 551, 359, 209], "900 K": [826, 627, 431, 247]}}, "conductivity_over_relaxation_time_1e18_per_ohm_m_s": {"300 K": [0.016, 0.16, 1.5, 13], "600 K": [0.013, 0.13, 1.3, 12], "900 K": [0.012, 0.12, 1.1, 11]}, "conductivity_over_relaxation_time_by_axis_1e18_per_ohm_m_s": {"best conducting": {"300 K": [0.033, 0.33, 3.2, 28], "600 K": [0.027, 0.27, 2.7, 24], "900 K": [0.022, 0.22, 2.2, 20]}, "second": {"300 K": [0.011, 0.11, 1.0, 8.4], "600 K": [0.0094, 0.094, 0.94, 9.3], "900 K": [0.0092, 0.092, 0.92, 9.2]}, "third": {"300 K": [0.0043, 0.042, 0.4, 2.4], "600 K": [0.0033, 0.033, 0.32, 2.9], "900 K": [0.0032, 0.032, 0.32, 3.1]}}, "fermi_level_below_the_valence_band_top_eV": {"300 K": [-0.12, -0.05, 0.01, 0.11], "600 K": [-0.3, -0.18, -0.06, 0.08], "900 K": [-0.52, -0.34, -0.16, 0.04]}, "conductivity_mass_in_electron_masses": {"300 K": [1.8, 1.8, 1.8, 2.2], "600 K": [2.1, 2.1, 2.2, 2.4], "900 K": [2.4, 2.4, 2.5, 2.6]}, "seebeck_mass_in_electron_masses": {"300 K": [2.7, 2.7, 2.9, 3.6], "600 K": [3.4, 3.4, 3.5, 3.7], "900 K": [3.5, 3.5, 3.5, 3.5]}, "highest_power_factor_over_relaxation_time_1e10_W_per_m_K2_s": {"300 K": 13, "600 K": 35, "900 K": 48}, "doping_at_that_power_factor_per_cm3": {"300 K": 7e+20, "600 K": 1e+21, "900 K": 1e+21}, "seebeck_coefficient_at_that_power_factor_microvolt_per_K": {"300 K": 122, "600 K": 171, "900 K": 211}, "gap_of_these_bands_eV": 2.39}, "ground_state": {"method": "r²SCAN+rVV10", "program": "dft", "energy_above_hull_meV_per_atom": 259, "magnetic_order": "none"}, "notes_on_the_results": {"notes": ["The bands have a gap of 2.39 eV, against a gap of 2.44 eV without spin–orbit coupling.", "Within 0.3 eV of their top, the valence bands have maxima at Γ (one valley), at the zone-boundary point k = (0, 0, 0.5) (one valley, 0.19 eV lower) and at Γ (one valley, 0.21 eV lower). Here k is in the reciprocal axes of the conventional cell. Valleys with a barrier of under 15 meV between them count as one.", "The highest power factor is sought among the dopings of 10¹⁷ to 10²¹ per cm³ that give the coefficient the carriers' own sign, and leave the Fermi level within 0.5 eV of the gap. At 600 and 900 K it is still rising at one of those limits.", "The remaining notes are on the crystal's structure and ground state.", "Its volume ends 6% smaller than in the measured structure from which it began. The calculation leaves out thermal and zero-point expansion.", "Learned potentials relaxed some other structures of this formula and put them higher, and DFT didn't calculate them, so one may still be lower."]}, "run_times": {"this_property": ["r²SCAN single point, 2 runs (13 atoms): 7 s (54 k-points) and 10 s (240 k-points) on 4 vCPUs (AMD EPYC).", "r²SCAN single point with band energies (13 atoms, 54 k-points, bands at 118 k-points): 7 s on 16 vCPUs (AMD EPYC).", "r²SCAN single point with band energies, 2 runs (13 atoms, 54 k-points): 8 s (bands at 22 k-points) and 9 s (bands at 15 k-points) on 4 vCPUs (AMD EPYC).", "r²SCAN+SOC single point with band energies, 2 runs (13 atoms, 54 k-points): 14 s (bands at 74 k-points) and 16 s (bands at 207 k-points) on 16 vCPUs.", "BoltzTraP2, band interpolation and Boltzmann transport (13 atoms, 6 bands, 241 irreducible k-points): 3 s on 4 vCPUs (AMD EPYC).", "BoltzTraP2, band interpolation and search for valleys (13 atoms, 6 bands, 241 irreducible k-points): 2 s on 4 vCPUs (AMD EPYC).", "Together these used 12 vCPU-minutes."]}}